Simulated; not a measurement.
{"formula": "Cu3PS4", "space_group": "Pmn2_1", "property": "a calculation that gave no result", "of": {"calculation": "a search for hops corrected in HSE06", "settings": {"ion": "Cu", "by": "interstitial", "directions": 1}}, "method": {"name": "a search for hops corrected in HSE06, for the crystal as relaxed in r²SCAN", "program": "dft"}, "notes": ["The remaining notes are on the crystal's structure and ground state.", "r²SCAN puts Cu's and Ag's filled d levels too high, so such a compound's gap is typically 0.6 to 1.1 eV too narrow, and can close."], "structure": {"cell": {"a": 7.22, "b": 6.291, "c": 6.038}, "sites": [["Cu", "2a", 0, 0.1514, 0], ["Cu", "4b", 0.2471, 0.3248, 0.4924], ["P", "2a", 0, 0.8256, 0.5027], ["S", "2a", 0, 0.1355, 0.6231], ["S", "2a", 0, 0.8213, 0.158], ["S", "4b", 0.2372, 0.668, 0.6183]], "relaxed_in": "r²SCAN", "starting_structure": "a measured one from the Crystallography Open Database"}, "ground_state": {"method": "r²SCAN", "program": "dft", "energy_above_hull_meV_per_atom": 0, "magnetic_order": "none"}, "notes_on_the_results": {"notes": ["No barrier is given for interstitial Cu, since HSE06's saddle wasn't reached in 10 steps. The search ran in the learned potential PET-MAD, in a supercell of 64 atoms that repeats every 11.3 Å, with the crystal's lattice held. The interstitial is made by adding Cu⁺, against a uniform background charge. The lattice is r²SCAN's, and HSE06's own could give another barrier. r²SCAN by the DFT code ran first, and put the saddle that seems to limit the path at 0.19 eV, with no correction for the cell's size. That isn't HSE06's value. As the potential relaxes it, without DFT, the interstitial can rest in several forms. Form A is at (0.00, 0.48, 0.80), with 3 S at 2.41 to 2.47 Å, 2 more S at 2.86 Å and 1 P at 2.95 Å. Form B, which is 0.01 eV lower, is at (0.20, 0.03, 0.16), with 3 S at 2.18 to 2.44 Å and 2 P at 2.70 to 2.97 Å. Form C, which is 0.02 eV higher, is a pair of Cu atoms 2.43 Å apart that share one Cu2 site. Form D, which is 0.02 eV higher, is at (0.10, 0.16, 0.29), with 3 S at 2.16 to 2.45 Å and 1 P at 2.73 Å. In HSE06, with the potential's correction for the cell's size, form A is the lowest, and form B is 0.10 eV higher, form C is 0.14 eV higher and form D is 0.15 eV higher. Energies are counted from the interstitial's lowest form, and the potential's values, with the same correction for the cell's size, are in brackets. Those, and the lengths of the hops, come from structures that the potential relaxed and DFT didn't. The interstitial's hops calculated in HSE06 are one from form A to form C, in which 2 atoms move together, by 1.49 and 1.16 Å, with its saddle at 0.12 eV (0.09); one from form C to form D, in which 2 atoms move together, by 3.32 and 1.49 Å, at 0.14 eV (0.12); one from form B to form D, of 1.38 Å, at 0.19 eV (0.08); one from form A to form C, in which 2 atoms move together, by 1.73 and 1.35 Å, at 0.20 eV (0.07); one from form B to form C, in which 3 atoms move together, by 2.47, 1.92 and 1.35 Å, at 0.26 eV (0.13); one from form C to form C, in which 3 atoms move together, by 1.81, 1.49 and 1.35 Å, at 0.30 eV (0.15). DFT's steps broke off before they had settled the saddle at 0.30 eV, so that energy is only the last step's, and is no result. The potential's own energies, on structures that it relaxed and DFT didn't, give 0.09 eV. Taken as they stand, DFT's give a path in the ac plane at 0.20 eV, which includes −0.02 eV for the cell's size, from structures that the potential relaxed and DFT didn't. That figure comes from a run that broke down, so it is no result. In the supercell the potential has 0.08 eV for the saddle that limits its own easiest path, and on the same structures, with no atom moved, a second potential, PET-OMat, has 0.12 eV.", "In hindsight, the atoms don't move in step in the hops whose moves are 3.32 and 1.49 Å; and 1.81, 1.49 and 1.35 Å, though they're said to move together. At the top of each path, at least one of them has under a third of the fastest one's pace, for the length of its move."]}, "run_times": {"this_calculation": ["HSE06 single point, 35 runs: from 20 s (16 atoms, 3×3×3 k-mesh) to 79 s (65 atoms, 1 k-point, charged cell) on 16 vCPUs, summing to 29 min.", "r²SCAN single point, 21 runs: from 7 s (16 atoms, 3×3×3 k-mesh) to 42 s (65 atoms, 1 k-point, charged cell) on 4 vCPUs, summing to 10 min.", "The learned potential PET-MAD, relaxations and nudged elastic bands for an interstitial's hops (65 atoms, at least 30 paths, minima and saddles relaxed again with 257 atoms): 31 min on 16 vCPUs (Intel Xeon).", "The learned potential PET-MAD, finite-difference Hessian to precondition DFT's steps, 10 runs (65 atoms): 41 to 58 s each on 4 vCPUs (AMD EPYC), summing to 8.7 min.", "Together these used 17 vCPU-hours."]}}